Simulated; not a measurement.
{"formula": "Sc6InP2S3", "space_group": "C2/m", "property": "electric field gradients and quadrupole couplings", "method": {"name": "r²SCAN", "program": "dft", "known_error": "In our tests on 74 crystals, 83 quadrupole couplings of various elements lay typically 10% from the measured ones, and within 25% four times in five, though small ones can be far off."}, "notes": ["The gradients are for atoms at rest. Vzz is the tensor's principal value of largest size. A coupling is the size of eQVzz/h, for the isotope's tabulated quadrupole moment Q (Stone, IAEA, INDC(NDS)-0833, 2021). A site's number counts its element's sites in the structure's order.", "Spin–orbit coupling is left out, which can move the gradients at and beside In. In our tests it moved some heavy elements' by next to nothing, and Bi's in Bi₂Se₃ by over half."], "caution": "Some of these results are doubtful; see the notes after them.", "values": {"sites": {"Sc1": {"Vzz_1e21_V_per_m2": 0.29, "asymmetry": 0.3, "isotope": "45Sc", "quadrupole_coupling_size_MHz": 1.53, "highest_NQR_line_MHz": 0.324}, "Sc2": {"Vzz_1e21_V_per_m2": -1.7, "asymmetry": 0.1, "isotope": "45Sc", "quadrupole_coupling_size_MHz": 9.05, "highest_NQR_line_MHz": 1.94}, "Sc3": {"Vzz_1e21_V_per_m2": 1.78, "asymmetry": 0.01, "isotope": "45Sc", "quadrupole_coupling_size_MHz": 9.48, "highest_NQR_line_MHz": 2.03}, "In": {"Vzz_1e21_V_per_m2": 12.4, "asymmetry": 0.7, "Vzz_axis": "along b", "isotope": "115In", "quadrupole_coupling_size_MHz": 231, "highest_NQR_line_MHz": 36.9}, "P": {"Vzz_1e21_V_per_m2": -0.45, "asymmetry": 0.57}, "S1": {"Vzz_1e21_V_per_m2": -1.92, "asymmetry": 0.97, "isotope": "33S", "quadrupole_coupling_size_MHz": 3.23, "highest_NQR_line_MHz": 1.85}, "S2": {"Vzz_1e21_V_per_m2": 1.08, "asymmetry": 0.83, "isotope": "33S", "quadrupole_coupling_size_MHz": 1.81, "highest_NQR_line_MHz": 1.0}}}, "structure": {"cell": {"a": 16.6, "b": 3.716, "c": 7.72, "beta": 103.86}, "sites": [["Sc", "4i", 0.1717, 0, 0.5763], ["Sc", "4i", 0.1737, 0, 0.0949], ["Sc", "4i", 0.499, 0, 0.7263], ["In", "2a", 0, 0, 0], ["P", "4i", 0.3333, 0, 0.666], ["S", "2c", 0, 0, 0.5], ["S", "4i", 0.3329, 0, 0.1701]], "relaxed_in": "r²SCAN", "starting_structure": "a calculated one from the Alexandria database"}, "ground_state": {"method": "r²SCAN", "program": "dft", "energy_above_hull_meV_per_atom": 102, "magnetic_order": "none"}, "notes_on_the_results": {"notes": ["By Löwdin's projections, In's p orbital along the axis of Vzz holds 0.78 electrons, and the two across it 0.94 each on average. These counts move charge from anions to cations, so they compare only between sites with like neighbours, and to about 0.03 electron. In our tests an imbalance of under 0.2 electron followed the gradient poorly.", "At Sc1, Sc2, Sc3, P, S1 and S2, a coarser mesh of k-points may change the gradient by up to a quarter, or by 0.04 × 10²¹ V/m² where it is small.", "Where the asymmetry is near 1, Vzz's sign and axis say little."]}, "run_times": {"this_property": ["r²SCAN single point with electric field gradients, 2 runs (12 atoms): 8 s (450 k-points) and 27 s (972 k-points) on 16 vCPUs.", "r²SCAN single point (12 atoms, 450 k-points): 33 s on 16 vCPUs (Intel Xeon).", "Together these used 18 vCPU-minutes."]}}